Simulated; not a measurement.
{"formula": "K2Cr2O7", "space_group": "P-1", "property": "orbital make-up of the electronic states", "method": {"name": "r²SCAN, with Löwdin's projections of the states", "program": "our DFT code", "known_error": "In our tests on 61 crystals, our DFT code and VASP agreed within 0.05 eV on a centre and 1 point on a share nine times in ten, but another choice of orbitals often changes a share by 10 to 60% of itself, and typically moves a centre by 0.1 eV, or by 0.3 for an early metal's d and 0.7 for a metal's p."}, "notes": ["Our DFT code projects the states on free atoms' orbitals, made orthogonal by Löwdin's method, and our own script averages over energy, so counts and shares are approximate.", "A shell's centre is the mean energy of the middle 80% of its filled states, over all its element's atoms, and its marks are the means around their 10% and 90% points. Its count includes its share of the bonds, so a formally empty shell has one too.", "What a shell has below the lowest energy that is counted, as in the 2s bands of N, O and F, is left out, so its count can be short.", "Energies are from the valence-band top, and states are counted down to −12 eV, or −17 for K 3p. A shell may have gaps between its marks, so its centre is a mean and needn't be a level. Weight in a distant band can pull a mark far out, and the centre too.", "The shares of the highest filled and the lowest empty state are means over any states that are degenerate with them. Those within 0.3 eV can differ, since a flatter band nearby can outweigh that state.", "The rest of the states lies in shells that aren't named, such as most elements' outer s, or in no orbital, as between the atoms. Most metals' empty p shells aren't projected on, so their neighbours' counts and shares take in part of that weight.", "The remaining notes are on the crystal's structure and ground state.", "In a chromate or an alkali metal's vanadate, the gap in r²SCAN can be too wide, as four were by 15 to 23% in our tests."], "values": {"filled_shells": {"K 3p": {"electrons_per_atom": 6.0, "centre_eV": -10.54, "lower_mark_eV": -10.7, "upper_mark_eV": -10.4}, "Cr 3d": {"electrons_per_atom": 3.9, "centre_eV": -3.4, "lower_mark_eV": -4.2, "upper_mark_eV": -2.6}, "O 2p": {"electrons_per_atom": 4.7, "centre_eV": -1.89, "lower_mark_eV": -3.8, "upper_mark_eV": -0.3}}, "shares_within_0.3_eV_of_the_valence_band_top_percent": {"O 2p": 99, "the rest": 1}, "shares_within_0.3_eV_of_the_conduction_band_bottom_percent": {"Cr 3d": 55, "O 2p": 39, "the rest": 6}, "shares_of_the_highest_filled_state_percent": {"O 2p": 99, "the rest": 1}, "shares_of_the_lowest_empty_state_percent": {"Cr 3d": 56, "O 2p": 39, "the rest": 5}}, "structure": {"cell": {"a": 7.376, "b": 7.397, "c": 13.388, "alpha": 94.68, "beta": 98.27, "gamma": 90.5}, "sites": [["K", "2i", 0.1222, 0.1474, 0.14], ["K", "2i", 0.2575, 0.2577, 0.8464], ["K", "2i", 0.296, 0.8357, 0.6409], ["K", "2i", 0.3374, 0.581, 0.341], ["Cr", "2i", 0.1874, 0.069, 0.3891], ["Cr", "2i", 0.1914, 0.3421, 0.583], ["Cr", "2i", 0.1997, 0.6801, 0.0868], ["Cr", "2i", 0.3994, 0.7236, 0.8954], ["O", "2i", 0.0271, 0.9828, 0.3037], ["O", "2i", 0.043, 0.4317, 0.6469], ["O", "2i", 0.0297, 0.8086, 0.0533], ["O", "2i", 0.0787, 0.2038, 0.4772], ["O", "2i", 0.1303, 0.5143, 0.1428], ["O", "2i", 0.2658, 0.8804, 0.8532], ["O", "2i", 0.2905, 0.5955, 0.977], ["O", "2i", 0.302, 0.9132, 0.4442], ["O", "2i", 0.3116, 0.4978, 0.544], ["O", "2i", 0.3206, 0.1963, 0.3374], ["O", "2i", 0.3273, 0.2168, 0.6517], ["O", "2i", 0.3534, 0.7979, 0.1621], ["O", "2i", 0.4134, 0.1894, 0.0436], ["O", "2i", 0.4391, 0.5864, 0.8016]], "relaxed_in": "r²SCAN", "starting_structure": "a measured one from the Crystallography Open Database"}, "ground_state": {"method": "r²SCAN", "program": "our DFT code", "energy_above_hull_meV_per_atom": 0, "magnetic_order": "none"}, "notes_on_the_results": {"notes": ["The highest energy at which K 3p holds most of the states is −10.41 eV, and the next band begins 5.80 eV above that."]}, "run_times": {"this_property": ["Our DFT code, r²SCAN single point with density of states (44 atoms, 48 k-points, 320-point k-mesh for the density of states): 4.2 min on 16 vCPUs (AMD EPYC)."]}}